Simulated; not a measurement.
{"formula": "Bi3AlO6", "space_group": "Cmc2_1", "property": "band gap under pressure", "method": {"name": "r²SCAN, from cells of slightly less and more volume with the shape and atoms relaxed, at 0 K", "program": "dft", "known_error": "In our tests of r²SCAN on nine mostly stiff crystals without moments, the gap's dE/d ln V was on average 1.0 eV from the measured one and its dE/dP 7 meV per GPa, though a soft crystal's error per GPa can be many times that."}, "notes": ["The slopes leave out spin–orbit coupling, which can change them.", "The remaining notes are on the crystal's structure and ground state.", "With spin–orbit coupling a gap in r²SCAN is usually too narrow, so it needn't be nearer the real one than the gap without."], "caution": "Some of these results are doubtful; see the notes after them.", "structure": {"cell": {"a": 9.379, "b": 11.699, "c": 5.453}, "sites": [["Bi", "4a", 0, 0.1037, 0], ["Bi", "8b", 0.1919, 0.3851, -0.0128], ["Al", "4a", 0, 0.3031, 0.5456], ["O", "4a", 0, 0.2757, 0.2301], ["O", "4a", 0, 0.4387, 0.6906], ["O", "8b", 0.1574, 0.246, 0.6874], ["O", "8b", 0.1538, 0.028, 0.2507]], "relaxed_in": "r²SCAN", "starting_structure": "a calculated one from the Alexandria database"}, "values": {"gap_slope_with_pressure_meV_per_GPa": null, "gap_slope_with_log_volume_eV": null, "least_direct_gap_slope_with_log_volume_eV": null, "hydrostatic_bulk_modulus_GPa": 39.1}, "ground_state": {"method": "r²SCAN", "program": "dft", "energy_above_hull_meV_per_atom": 85, "band_gap_eV": 3.05, "band_gap_with_spin_orbit_eV": 2.51, "magnetic_order": "none"}, "notes_on_the_results": {"notes": ["With 2% less and more volume (steps of 0.02 in ln V), and the shape and atoms relaxed, the pressure changes by +0.75 and −0.81 GPa, which is a bulk modulus of 39.1 GPa. Each 1% of volume changes a by 0.57%, b by 0.78% and c by −0.35%.", "The r²SCAN gap changes by −69 meV when squeezed and by +53 meV when stretched. Those make no single slope. The squeezed side alone gives a dE/d ln V of 3.45 eV and the stretched side 2.63, and neither counts as a result.", "The least direct gap changes by −85 meV when squeezed and by +46 meV when stretched. Those make no single slope. The squeezed side alone gives a dE/d ln V of 4.23 eV and the stretched side 2.30, and neither counts as a result.", "A small strain leads to a lower energy, so the structure may be unstable, and these results are for it with its symmetry kept.", "The remaining notes are on the crystal's structure and ground state.", "Without spin–orbit coupling, a wide gap in r²SCAN of an oxide of Bi is typically within about 10% of the measured edge of absorption."]}, "run_times": {"this_property": ["r²SCAN relaxation in a fixed cell, 8 runs (20 atoms, 128 k-points): from 14 s (1 step) to 45 s (7 steps) on 16 vCPUs (AMD EPYC), summing to 4.2 min.", "r²SCAN single point with band energies, 3 runs (20 atoms): from 9 s (45 k-points, bands at 41 k-points) to 11 s (32 k-points, bands at 42 k-points) on 16 vCPUs (AMD EPYC), summing to 29 s.", "Together these used 75 vCPU-minutes."]}}